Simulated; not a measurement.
{"material": "amorphous Al₀.₈Pr₀.₂O₁.₅ on Si", "family": "amorphous insulators on silicon, germanium and other cubic channels", "design": {"channel": "Si", "host": "Al", "guest": "Pr", "share": 0.2, "nitrogen": 0}, "what": "one periodic stack of amorphous Al₀.₈Pr₀.₂O₁.₅ and Si(001), with two interfaces", "formula": "Al40Pr10O91Si88", "method": "A stack is periodic, with two abrupt interfaces on Si(001), and has no native oxide, interlayer, hydrogen or fixed charge. The insulator has just enough extra anions to take the electrons of the faces' cut bonds. The insulator was melted and quenched between the faces by the learned potential PET-MAD, with every mass set to 25 u, under restraints that keep the channel whole, its back bonds free of anions, the anions apart and the film unpolarised. Then r²SCAN relaxed it for up to about eight steps at one k-point, with the channel's inner planes held, and lined up the two sides by the potentials at their atoms. The insulator's edges are medians over 6 cells of the glass alone, which PET-MAD quenched and r²SCAN relaxed. They are from PBE0 with 1/ε∞ of exact exchange, in one snapshot of PET-MAD's zero-point and 300 K vibrations. The channel's edges are HSE06's at r²SCAN's lattice, with the valence edge raised as spin–orbit coupling raises r²SCAN's. The code is our DFT code, but for the channel's lattice and spin–orbit shift and the glass's ε∞, which are VASP's.", "check_against_measurements": {"summary": "This method failed its check, against internal photoemission from one group on 12 channels and photoemission from seven groups on silicon. Between channels, a change in the insulator's conduction edge over the channel's valence edge was 0.68 eV off (root mean square), where 0.5 was allowed and predicting no change gives 0.70. A change of insulator was 0.69 eV off for electrons, against 0.64, and 0.87 for holes, against 0.92. Without silica, both were about twice as far off as predicting no change. Against internal photoemission, the conduction edges of insulators other than silica lay 0.5 eV too low on silicon, on average, and 0.5 eV too high on germanium. Barriers for holes were 0.7 eV too high on average, and Al₂O₃'s and HfO₂'s on silicon 0.9 to 2.3 eV too high. Nine of the alloy channels weren't compared, SiGe among them. The channel's gap, which the barrier for electrons subtracts, is unchecked, as are the density, the permittivity and the bonds.", "properties": {}}, "known_limit": "Where our DFT code holds a lanthanide's 4f shell in the core, it uses pslibrary's PAW files with an added f projector. That projector was set by agreement with VASP, so a repeat in VASP isn't wholly independent.", "caveats": ["The potential feels no long-range field, and it sets where the ions near the interface end up, and so the interface's dipole. Melting eight pairs again in r²SCAN moved their mean barriers by up to 0.7 eV, and the standard errors leave that out.", "A stack has a gap if r²SCAN gives it over 0.3 eV at its one k-point. The others are averaged in, and the mean is unsound if they are the majority.", "The learned potential treated Pr as La. DFT has Pr with its 4f shell in the core, so the edges leave out any 4f levels.", "By our own rule, a cell is partly crystallised if its cations' strongest Bragg peak is over half a perfect crystal's. Glassy ones have 0.15 to 0.4 of it, and some lie between.", "The hybrid's gaps of these glasses can miss those of real films by about 2 eV either way. Silica's is 9.9 eV against a measured 8.9 (Afanas'ev and Stesmans, 2000)."], "why_null": "On silicon, melts by this potential put the conduction edges of Al₂O₃, AlN and ZrO₂ 0.9 to 1.7 eV below those from internal photoemission, so such melts' barriers are left null where the cations are mostly Al or mostly Zr.", "against_photoemission": "This very pair wasn't compared. In the check's Al₂O₃ on Si, the insulator's conduction edge over the channel's valence edge is 1.37 eV below the median of 4 series of measurements (whose values span 0.6 eV), and the barrier for holes is 1.87 eV above the median of 6 series of measurements (whose values span 1.0 eV). This design may miss by another amount.", "this_stack": {"electron_barrier_ev": null, "hole_barrier_ev": null, "r2scan_gap_at_one_k_point_ev": 0.688}, "mean_of_all_stacks": {"electron_barrier_ev": null, "hole_barrier_ev": null, "percent_with_a_gap": 100.0}, "partly_crystallised": false, "strongest_bragg_peak_of_the_cations": 0.171, "mean_atom_of_the_channel_faces": {"bonds_to_insulator_anions": 1.938, "bonds_to_insulator_cations": 0.062, "bonds_along_the_face": 0.0, "share_with_under_four_bonds": 0.062}, "largest_force_left_ev_angstrom": 0.066, "quench_ps": 14.4, "structure_from_learned_potential": {"lattice_angstrom": [[10.88, 0.0, 0.0], [0.0, 10.88, 0.0], [0.0, 0.0, 30.866]], "sites_fractional": [["Si", 0.0189, 0.0217, 0.4353], ["Si", 0.2299, 0.2303, 0.4342], ["Si", 0.0282, 0.505, 0.4427], ["Si", 0.2336, 0.7181, 0.4457], ["Si", 0.5185, 0.0243, 0.4391], ["Si", 0.7392, 0.2173, 0.441], ["Si", 0.5287, 0.5243, 0.43], ["Si", 0.7389, 0.7162, 0.4485], ["Si", 0.1244, 0.3736, 0.3931], ["Si", 0.3789, 0.1249, 0.394], ["Si", 0.1302, 0.8669, 0.4002], ["Si", 0.3715, 0.6267, 0.3959], ["Si", 0.6342, 0.3659, 0.3978], ["Si", 0.8752, 0.1224, 0.3917], ["Si", 0.6321, 0.8694, 0.4027], ["Si", 0.8789, 0.617, 0.4011], ["Si", 0.9979, 0.2518, 0.3502], ["Si", 0.2499, 0.9954, 0.3533], ["Si", 0.9987, 0.7477, 0.355], ["Si", 0.2512, 0.4989, 0.3515], ["Si", 0.5012, 0.2527, 0.3519], ["Si", 0.7466, 0.9926, 0.3527], ["Si", 0.5042, 0.7541, 0.3544], ["Si", 0.7538, 0.5006, 0.3539], ["Si", 0.125, 0.125, 0.3084], ["Si", 0.375, 0.375, 0.3084], ["Si", 0.125, 0.625, 0.3084], ["Si", 0.375, 0.875, 0.3084], ["Si", 0.625, 0.125, 0.3084], ["Si", 0.875, 0.375, 0.3084], ["Si", 0.625, 0.625, 0.3084], ["Si", 0.875, 0.875, 0.3084], ["Si", 0.0, 0.0, 0.2644], ["Si", 0.25, 0.25, 0.2644], ["Si", 0.0, 0.5, 0.2644], ["Si", 0.25, 0.75, 0.2644], ["Si", 0.5, 0.0, 0.2644], ["Si", 0.75, 0.25, 0.2644], ["Si", 0.5, 0.5, 0.2644], ["Si", 0.75, 0.75, 0.2644], ["Si", 0.125, 0.375, 0.2203], ["Si", 0.375, 0.125, 0.2203], ["Si", 0.125, 0.875, 0.2203], ["Si", 0.375, 0.625, 0.2203], ["Si", 0.625, 0.375, 0.2203], ["Si", 0.875, 0.125, 0.2203], ["Si", 0.625, 0.875, 0.2203], ["Si", 0.875, 0.625, 0.2203], ["Si", 0.0, 0.25, 0.1762], ["Si", 0.25, 0.0, 0.1762], ["Si", 0.0, 0.75, 0.1762], ["Si", 0.25, 0.5, 0.1762], ["Si", 0.5, 0.25, 0.1762], ["Si", 0.75, 0.0, 0.1762], ["Si", 0.5, 0.75, 0.1762], ["Si", 0.75, 0.5, 0.1762], ["Si", 0.125, 0.125, 0.1322], ["Si", 0.375, 0.375, 0.1322], ["Si", 0.125, 0.625, 0.1322], ["Si", 0.375, 0.875, 0.1322], ["Si", 0.625, 0.125, 0.1322], ["Si", 0.875, 0.375, 0.1322], ["Si", 0.625, 0.625, 0.1322], ["Si", 0.875, 0.875, 0.1322], ["Si", 0.0032, 0.0022, 0.0889], ["Si", 0.2444, 0.2536, 0.0891], ["Si", 0.0018, 0.5031, 0.0872], ["Si", 0.2506, 0.7454, 0.0887], ["Si", 0.5024, 0.0026, 0.0893], ["Si", 0.7488, 0.2547, 0.0865], ["Si", 0.506, 0.4999, 0.0851], ["Si", 0.7466, 0.7525, 0.0872], ["Si", 0.1314, 0.3827, 0.0425], ["Si", 0.3773, 0.1327, 0.0486], ["Si", 0.1251, 0.8703, 0.046], ["Si", 0.3767, 0.6285, 0.0426], ["Si", 0.6343, 0.3786, 0.0367], ["Si", 0.8894, 0.1391, 0.0459], ["Si", 0.63, 0.8893, 0.0429], ["Si", 0.8748, 0.6282, 0.0434], ["Si", 0.9978, 0.2738, 0.997], ["Si", 0.2754, 0.9816, 0.0095], ["Si", 0.9728, 0.778, 0.0006], ["Si", 0.2739, 0.4848, 0.9966], ["Si", 0.4766, 0.2671, 0.0005], ["Si", 0.7799, 0.0064, 0.0027], ["Si", 0.4902, 0.7732, 0.0024], ["Si", 0.792, 0.4859, 0.9931], ["O", 0.9909, 0.0858, 0.727], ["Al", 0.4244, 0.8185, 0.7968], ["O", 0.1971, 0.6318, 0.8624], ["O", 0.5046, 0.0721, 0.5695], ["Al", 0.2729, 0.8784, 0.7171], ["O", 0.0365, 0.1822, 0.5321], ["Al", 0.6422, 0.6323, 0.9227], ["Al", 0.3485, 0.1019, 0.6586], ["Al", 0.8437, 0.7291, 0.5496], ["O", 0.9876, 0.6159, 0.5559], ["O", 0.2242, 0.7968, 0.6711], ["O", 0.2946, 0.8802, 0.8253], ["O", 0.2459, 0.4374, 0.6577], ["O", 0.2345, 0.1874, 0.6318], ["Al", 0.624, 0.4033, 0.8642], ["Pr", 0.7872, 0.8335, 0.8179], ["Al", 0.8047, 0.9866, 0.5954], ["O", 0.4238, 0.1173, 0.8162], ["O", 0.7586, 0.0889, 0.9603], ["Al", 0.9023, 0.1259, 0.5095], ["O", 0.2148, 0.0809, 0.7858], ["O", 0.1277, 0.123, 0.4461], ["O", 0.0926, 0.3656, 0.8884], ["O", 0.9398, 0.8482, 0.6929], ["Al", 0.1171, 0.4618, 0.6915], ["O", 0.0653, 0.2066, 0.9556], ["Al", 0.2802, 0.0529, 0.8406], ["Al", 0.4663, 0.164, 0.9057], ["Al", 0.6133, 0.6615, 0.6249], ["O", 0.9122, 0.6758, 0.8358], ["O", 0.8579, 0.0917, 0.8823], ["Pr", 0.0183, 0.5723, 0.9047], ["Al", 0.102, 0.7009, 0.588], ["O", 0.9598, 0.2365, 0.809], ["Al", 0.665, 0.1845, 0.6718], ["Al", 0.3921, 0.0123, 0.5327], ["O", 0.6135, 0.246, 0.8861], ["O", 0.9001, 0.3824, 0.9799], ["O", 0.4132, 0.8021, 0.8999], ["O", 0.2926, 0.7409, 0.4923], ["O", 0.5604, 0.5501, 0.744], ["O", 0.8118, 0.2439, 0.4858], ["O", 0.497, 0.1764, 0.6559], ["Al", 0.2793, 0.7699, 0.8678], ["O", 0.9136, 0.0455, 0.6338], ["Al", 0.304, 0.8091, 0.619], ["O", 0.2188, 0.5256, 0.9502], ["O", 0.3815, 0.38, 0.9876], ["O", 0.1267, 0.6153, 0.4522], ["Pr", 0.1467, 0.6351, 0.785], ["Pr", 0.48, 0.4136, 0.6906], ["Al", 0.9021, 0.0027, 0.6888], ["Al", 0.5316, 0.217, 0.5941], ["O", 0.4074, 0.3354, 0.5928], ["O", 0.147, 0.1111, 0.8742], ["Pr", 0.0928, 0.0489, 0.5925], ["O", 0.1871, 0.8566, 0.9035], ["O", 0.89, 0.8714, 0.5692], ["Al", 0.8807, 0.1061, 0.8262], ["O", 0.626, 0.1236, 0.4524], ["Pr", 0.0253, 0.9854, 0.9216], ["O", 0.2298, 0.3426, 0.8196], ["Al", 0.2606, 0.3552, 0.7649], ["O", 0.1537, 0.3691, 0.5645], ["O", 0.3702, 0.2664, 0.7377], ["O", 0.1198, 0.3667, 0.7381], ["O", 0.5235, 0.0469, 0.748], ["O", 0.3695, 0.0364, 0.8919], ["O", 0.0914, 0.6113, 0.7147], ["Al", 0.0637, 0.7486, 0.684], ["O", 0.4073, 0.82, 0.7408], ["O", 0.443, 0.9853, 0.4812], ["O", 0.9995, 0.4389, 0.4882], ["O", 0.7682, 0.4518, 0.8482], ["O", 0.8833, 0.8991, 0.9878], ["Al", 0.702, 0.6214, 0.7332], ["O", 0.5027, 0.4268, 0.826], ["O", 0.6644, 0.9378, 0.6188], ["O", 0.6707, 0.7543, 0.8846], ["O", 0.696, 0.6519, 0.676], ["Al", 0.5709, 0.054, 0.8028], ["O", 0.8757, 0.3835, 0.5714], ["O", 0.1552, 0.8557, 0.592], ["Pr", 0.8549, 0.5266, 0.6336], ["O", 0.2662, 0.6667, 0.5855], ["Pr", 0.9031, 0.3002, 0.735], ["O", 0.4112, 0.6699, 0.8176], ["Al", 0.0723, 0.3355, 0.8318], ["O", 0.6084, 0.327, 0.5535], ["Al", 0.8617, 0.5321, 0.8132], ["Al", 0.461, 0.5386, 0.7882], ["Al", 0.1857, 0.2389, 0.5249], ["Al", 0.1709, 0.2361, 0.9105], ["O", 0.4115, 0.8566, 0.5575], ["Al", 0.3197, 0.9225, 0.9284], ["Al", 0.5111, 0.4531, 0.5704], ["O", 0.9418, 0.9969, 0.4792], ["O", 0.8071, 0.1113, 0.5556], ["Al", 0.5126, 0.9224, 0.6], ["O", 0.5626, 0.7068, 0.9644], ["O", 0.4653, 0.5738, 0.5385], ["O", 0.3056, 0.0368, 0.7086], ["O", 0.5631, 0.5076, 0.6219], ["O", 0.3232, 0.5052, 0.7592], ["O", 0.2633, 0.2943, 0.48], ["O", 0.2223, 0.0218, 0.9623], ["Al", 0.0775, 0.003, 0.7674], ["O", 0.3737, 0.9614, 0.6312], ["O", 0.7297, 0.0736, 0.8073], ["Al", 0.3668, 0.698, 0.54], ["O", 0.9743, 0.402, 0.6732], ["O", 0.5521, 0.8934, 0.8221], ["O", 0.7361, 0.6666, 0.5868], ["O", 0.5081, 0.1784, 0.9607], ["O", 0.7731, 0.5613, 0.9477], ["O", 0.1399, 0.8564, 0.7489], ["O", 0.7947, 0.7351, 0.4959], ["Al", 0.7137, 0.1199, 0.907], ["Al", 0.3678, 0.114, 0.7577], ["O", 0.9663, 0.9738, 0.8096], ["O", 0.6222, 0.6174, 0.4537], ["Pr", 0.3448, 0.4675, 0.8831], ["O", 0.6973, 0.7729, 0.7546], ["O", 0.5581, 0.5062, 0.9033], ["O", 0.3312, 0.2679, 0.9065], ["O", 0.0271, 0.6626, 0.6363], ["O", 0.4911, 0.7685, 0.6295], ["O", 0.6907, 0.2205, 0.6167], ["O", 0.0119, 0.7356, 0.9526], ["Pr", 0.6032, 0.8894, 0.7013], ["Al", 0.0056, 0.4455, 0.544], ["Al", 0.7594, 0.2698, 0.5662], ["O", 0.6848, 0.3208, 0.7004], ["Al", 0.5538, 0.8663, 0.8814], ["O", 0.3819, 0.8804, 0.9842], ["O", 0.0141, 0.4771, 0.8135], ["O", 0.5979, 0.0136, 0.8967], ["Al", 0.2517, 0.3417, 0.6121], ["O", 0.7455, 0.0603, 0.6962], ["O", 0.8189, 0.5352, 0.758], ["O", 0.2634, 0.1035, 0.5416]]}, "structure_after_r2scan": {"lattice_angstrom": [[10.88, 0.0, 0.0], [0.0, 10.88, 0.0], [0.0, 0.0, 30.866]], "sites_fractional": [["Si", 0.0135, 0.023, 0.4361], ["Si", 0.2251, 0.2307, 0.435], ["Si", 0.0238, 0.507, 0.4435], ["Si", 0.2296, 0.719, 0.4454], ["Si", 0.5133, 0.0243, 0.4403], ["Si", 0.7349, 0.2159, 0.4393], ["Si", 0.5285, 0.5267, 0.4263], ["Si", 0.7331, 0.7176, 0.4474], ["Si", 0.1202, 0.3741, 0.3942], ["Si", 0.3751, 0.125, 0.3951], ["Si", 0.1264, 0.8683, 0.4012], ["Si", 0.3659, 0.6269, 0.3952], ["Si", 0.6317, 0.364, 0.3966], ["Si", 0.8726, 0.1215, 0.3912], ["Si", 0.6272, 0.8705, 0.4033], ["Si", 0.8759, 0.6182, 0.4015], ["Si", 0.9968, 0.2509, 0.3503], ["Si", 0.2479, 0.995, 0.3536], ["Si", 0.9982, 0.7475, 0.355], ["Si", 0.2479, 0.4965, 0.3512], ["Si", 0.4981, 0.2498, 0.3517], ["Si", 0.7445, 0.9914, 0.3525], ["Si", 0.5033, 0.7533, 0.3541], ["Si", 0.7532, 0.501, 0.3535], ["Si", 0.125, 0.125, 0.3084], ["Si", 0.375, 0.375, 0.3084], ["Si", 0.125, 0.625, 0.3084], ["Si", 0.375, 0.875, 0.3084], ["Si", 0.625, 0.125, 0.3084], ["Si", 0.875, 0.375, 0.3084], ["Si", 0.625, 0.625, 0.3084], ["Si", 0.875, 0.875, 0.3084], ["Si", 0.0, 0.0, 0.2644], ["Si", 0.25, 0.25, 0.2644], ["Si", 0.0, 0.5, 0.2644], ["Si", 0.25, 0.75, 0.2644], ["Si", 0.5, 0.0, 0.2644], ["Si", 0.75, 0.25, 0.2644], ["Si", 0.5, 0.5, 0.2644], ["Si", 0.75, 0.75, 0.2644], ["Si", 0.125, 0.375, 0.2203], ["Si", 0.375, 0.125, 0.2203], ["Si", 0.125, 0.875, 0.2203], ["Si", 0.375, 0.625, 0.2203], ["Si", 0.625, 0.375, 0.2203], ["Si", 0.875, 0.125, 0.2203], ["Si", 0.625, 0.875, 0.2203], ["Si", 0.875, 0.625, 0.2203], ["Si", 0.0, 0.25, 0.1762], ["Si", 0.25, 0.0, 0.1762], ["Si", 0.0, 0.75, 0.1762], ["Si", 0.25, 0.5, 0.1762], ["Si", 0.5, 0.25, 0.1762], ["Si", 0.75, 0.0, 0.1762], ["Si", 0.5, 0.75, 0.1762], ["Si", 0.75, 0.5, 0.1762], ["Si", 0.125, 0.125, 0.1322], ["Si", 0.375, 0.375, 0.1322], ["Si", 0.125, 0.625, 0.1322], ["Si", 0.375, 0.875, 0.1322], ["Si", 0.625, 0.125, 0.1322], ["Si", 0.875, 0.375, 0.1322], ["Si", 0.625, 0.625, 0.1322], ["Si", 0.875, 0.875, 0.1322], ["Si", 0.0026, 0.0014, 0.0884], ["Si", 0.2437, 0.2533, 0.0895], ["Si", 0.0, 0.5034, 0.0873], ["Si", 0.2493, 0.746, 0.0884], ["Si", 0.5033, 0.0001, 0.0895], ["Si", 0.7483, 0.2541, 0.0871], ["Si", 0.5044, 0.5003, 0.0852], ["Si", 0.7455, 0.7522, 0.087], ["Si", 0.1277, 0.3809, 0.0428], ["Si", 0.3749, 0.1282, 0.0501], ["Si", 0.1211, 0.8673, 0.0447], ["Si", 0.373, 0.6265, 0.0424], ["Si", 0.6307, 0.3754, 0.0375], ["Si", 0.8837, 0.1354, 0.0456], ["Si", 0.626, 0.8844, 0.0417], ["Si", 0.8712, 0.6269, 0.0429], ["Si", 0.9901, 0.2737, 0.9983], ["Si", 0.2716, 0.9818, 0.0095], ["Si", 0.9687, 0.7738, 0.9987], ["Si", 0.2709, 0.4813, 0.997], ["Si", 0.4721, 0.2625, 0.0024], ["Si", 0.774, 0.0027, 0.0021], ["Si", 0.4833, 0.7699, 0.001], ["Si", 0.7844, 0.4831, 0.9939], ["O", 0.9737, 0.0859, 0.7275], ["Al", 0.4005, 0.8053, 0.7966], ["O", 0.1688, 0.636, 0.8633], ["O", 0.4936, 0.0722, 0.5711], ["Al", 0.2601, 0.8712, 0.7162], ["O", 0.0261, 0.1852, 0.5327], ["Al", 0.6223, 0.6107, 0.922], ["Al", 0.3328, 0.1012, 0.6601], ["Al", 0.8247, 0.7311, 0.55], ["O", 0.9709, 0.6175, 0.5585], ["O", 0.2108, 0.7962, 0.6696], ["O", 0.2756, 0.8766, 0.8253], ["O", 0.2302, 0.4345, 0.6589], ["O", 0.2181, 0.1867, 0.6333], ["Al", 0.6027, 0.384, 0.8644], ["Pr", 0.7637, 0.8304, 0.8228], ["Al", 0.7911, 0.9905, 0.5964], ["O", 0.4075, 0.1103, 0.8145], ["O", 0.7485, 0.0821, 0.959], ["Al", 0.8912, 0.13, 0.51], ["O", 0.1968, 0.0763, 0.7859], ["O", 0.1231, 0.1235, 0.4474], ["O", 0.0761, 0.3639, 0.889], ["O", 0.9199, 0.8477, 0.6926], ["Al", 0.1002, 0.4628, 0.6916], ["O", 0.0541, 0.2058, 0.9559], ["Al", 0.2673, 0.0493, 0.8404], ["Al", 0.4436, 0.1764, 0.9083], ["Al", 0.5997, 0.6575, 0.6267], ["O", 0.8754, 0.6636, 0.8425], ["O", 0.8503, 0.0901, 0.8814], ["Pr", 0.9875, 0.5655, 0.9021], ["Al", 0.0859, 0.7089, 0.5885], ["O", 0.9438, 0.2337, 0.8082], ["Al", 0.6464, 0.1774, 0.6744], ["Al", 0.3817, 0.013, 0.5342], ["O", 0.593, 0.2219, 0.8847], ["O", 0.8945, 0.3825, 0.9802], ["O", 0.3865, 0.7951, 0.8988], ["O", 0.2898, 0.745, 0.4917], ["O", 0.5525, 0.544, 0.7443], ["O", 0.8079, 0.2466, 0.4835], ["O", 0.4801, 0.1776, 0.6571], ["Al", 0.2446, 0.7752, 0.869], ["O", 0.8999, 0.0492, 0.6347], ["Al", 0.2855, 0.8166, 0.6176], ["O", 0.2196, 0.521, 0.95], ["O", 0.3767, 0.3743, 0.9901], ["O", 0.1231, 0.6164, 0.4533], ["Pr", 0.1425, 0.5955, 0.7847], ["Pr", 0.4648, 0.4079, 0.6924], ["Al", 0.8851, 0.0021, 0.6893], ["Al", 0.5193, 0.2168, 0.596], ["O", 0.3929, 0.3331, 0.5938], ["O", 0.1417, 0.1159, 0.8743], ["Pr", 0.0786, 0.0582, 0.5934], ["O", 0.1686, 0.8723, 0.9043], ["O", 0.8706, 0.8724, 0.5699], ["Al", 0.8651, 0.1008, 0.8247], ["O", 0.6224, 0.1232, 0.4524], ["Pr", 0.01, 0.9984, 0.9243], ["O", 0.21, 0.3628, 0.8182], ["Al", 0.2469, 0.344, 0.7634], ["O", 0.1418, 0.3696, 0.5656], ["O", 0.3507, 0.2525, 0.7359], ["O", 0.1031, 0.3778, 0.741], ["O", 0.5077, 0.0357, 0.7472], ["O", 0.3729, 0.0364, 0.8922], ["O", 0.0764, 0.6115, 0.715], ["Al", 0.0516, 0.7551, 0.6882], ["O", 0.392, 0.8111, 0.7405], ["O", 0.4392, 0.9885, 0.4832], ["O", 0.9931, 0.4437, 0.4894], ["O", 0.7469, 0.4311, 0.8486], ["O", 0.8813, 0.8986, 0.9867], ["Al", 0.6951, 0.6133, 0.7343], ["O", 0.4841, 0.417, 0.8264], ["O", 0.6525, 0.9425, 0.6209], ["O", 0.6354, 0.7148, 0.8783], ["O", 0.6906, 0.6449, 0.6768], ["Al", 0.5534, 0.042, 0.8022], ["O", 0.8645, 0.3871, 0.5741], ["O", 0.1386, 0.8637, 0.591], ["Pr", 0.8531, 0.5425, 0.6329], ["O", 0.2492, 0.6729, 0.5852], ["Pr", 0.8807, 0.2998, 0.7342], ["O", 0.3816, 0.6529, 0.8145], ["Al", 0.0537, 0.332, 0.8328], ["O", 0.5981, 0.3292, 0.5573], ["Al", 0.8367, 0.5228, 0.8158], ["Al", 0.4502, 0.5265, 0.787], ["Al", 0.1765, 0.2401, 0.5253], ["Al", 0.1584, 0.2398, 0.9111], ["O", 0.3983, 0.8566, 0.5599], ["Al", 0.3095, 0.9259, 0.928], ["Al", 0.4961, 0.453, 0.5729], ["O", 0.9332, 0.0013, 0.4797], ["O", 0.7967, 0.1174, 0.5568], ["Al", 0.5014, 0.9231, 0.6023], ["O", 0.5473, 0.7025, 0.961], ["O", 0.4525, 0.5748, 0.5414], ["O", 0.288, 0.0294, 0.7086], ["O", 0.5415, 0.5068, 0.6253], ["O", 0.3218, 0.4875, 0.7538], ["O", 0.2567, 0.2955, 0.481], ["O", 0.2201, 0.0295, 0.9628], ["Al", 0.0599, 0.9964, 0.7665], ["O", 0.3606, 0.9631, 0.6319], ["O", 0.7116, 0.0655, 0.8081], ["Al", 0.3546, 0.6992, 0.5408], ["O", 0.9579, 0.4025, 0.6739], ["O", 0.5287, 0.88, 0.8211], ["O", 0.7179, 0.665, 0.5869], ["O", 0.4968, 0.1748, 0.9614], ["O", 0.7587, 0.5514, 0.9472], ["O", 0.1211, 0.8516, 0.7451], ["O", 0.7838, 0.7369, 0.4956], ["Al", 0.7004, 0.0981, 0.9048], ["Al", 0.3519, 0.1023, 0.7571], ["O", 0.948, 0.967, 0.8084], ["O", 0.617, 0.6169, 0.4528], ["Pr", 0.3251, 0.4778, 0.8824], ["O", 0.6909, 0.7631, 0.7568], ["O", 0.5378, 0.4802, 0.906], ["O", 0.3159, 0.2766, 0.9069], ["O", 0.0171, 0.672, 0.638], ["O", 0.4867, 0.7723, 0.6332], ["O", 0.6776, 0.2178, 0.6201], ["O", 0.9997, 0.7287, 0.9503], ["Pr", 0.5939, 0.8775, 0.7025], ["Al", 0.9941, 0.4458, 0.5453], ["Al", 0.7484, 0.2727, 0.5714], ["O", 0.6674, 0.3106, 0.7046], ["Al", 0.5343, 0.8405, 0.8802], ["O", 0.3756, 0.8794, 0.9834], ["O", 0.9915, 0.4757, 0.819], ["O", 0.6272, 0.9624, 0.8926], ["Al", 0.2378, 0.3407, 0.6132], ["O", 0.7282, 0.053, 0.6977], ["O", 0.8062, 0.5197, 0.7594], ["O", 0.2526, 0.1048, 0.5427]]}, "definitions": "The barrier for holes is the channel's valence edge less the insulator's, and that for electrons is the insulator's conduction edge less the channel's. By our own rule, the glass's valence edge passes over one filled level for every 20 anions, which in oxides usually puts it 0.2 to 0.7 eV under the highest, and with nitrogen can put it further. Its conduction edge passes over up to as many empty levels that are spread over fewer than ten atoms.", "run_times": ["r²SCAN and HSE06 on the channel's crystal in our DFT code (8 atoms): 26 s on 16 vCPUs (Intel Xeon).", "melt, quench and vibrations of the glass with PET-MAD, 6 runs (115 atoms): 1,001 to 2,831 s each on 4 vCPUs (AMD EPYC, Intel Xeon).", "r²SCAN relaxation of the glass in our DFT code, 6 runs (115 atoms): 110 to 371 s each on 16 vCPUs (AMD EPYC, Intel Xeon).", "levels of the glass in our DFT code, once with HSE06 and twice with dielectric-dependent PBE0, 6 runs (115 atoms): 184 to 453 s each on 16 vCPUs (AMD EPYC, Intel Xeon).", "melt and quench of the insulator on the channel with PET-MAD, 10 runs (229 atoms): 848 to 2,642 s each on 16 vCPUs (AMD EPYC).", "r²SCAN relaxation of the stack in our DFT code, 10 runs (229 atoms): 116 to 246 s each on 16 vCPUs (AMD EPYC, Intel Xeon)."]}